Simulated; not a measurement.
{"formula": "Ge2Sb2Te5", "space_group": "Cm", "property": "orbital make-up of the electronic states", "method": {"name": "r²SCAN+rVV10, with Löwdin's projections of the states", "program": "our DFT code", "known_error": "In our tests on 61 crystals, our DFT code and VASP agreed within 0.05 eV on a centre and 1 point on a share nine times in ten, but another choice of orbitals often changes a share by 10 to 60% of itself, and typically moves a centre by 0.1 eV, or by 0.3 for an early metal's d and 0.7 for a metal's p."}, "notes": ["Our DFT code projects the states on free atoms' orbitals, made orthogonal by Löwdin's method, and our own script averages over energy, so counts and shares are approximate.", "A shell's centre is the mean energy of the middle 80% of its filled states, over all its element's atoms, and its marks are the means around their 10% and 90% points. Its count includes its share of the bonds, so a formally empty shell has one too.", "Energies are from the Fermi level, and states are counted down to −17 eV. A shell may have gaps between its marks, so its centre is a mean and needn't be a level. Weight in a distant band can pull a mark far out, and the centre too.", "Densities of states are of both spins, and are converged to about 5%, except beside narrow peaks and in dips. Those at the Fermi level are averaged over about 0.1 eV, so beside a steep edge they take in its tail.", "The rest of the states lies in shells that aren't named, such as most elements' outer s, or in no orbital, as between the atoms.", "These states are calculated without spin–orbit coupling, which would split Sb 5p and Te 5p."], "caution": "The crystal's structure or ground state is in some doubt; see the notes after the results.", "structure": {"cell": {"a": 13.703, "b": 6.035, "c": 9.691, "beta": 136.11}, "sites": [["Ge", "2a", 0, 0, 0], ["Ge", "2a", 0.208, 0, 0.8004], ["Sb", "2a", 0.3817, 0, 0.5731], ["Sb", "2a", 0.5973, 0, 0.4206], ["Te", "2a", 0.079, 0, 0.4054], ["Te", "2a", 0.2747, 0, 0.1896], ["Te", "2a", 0.4848, 0, 0.0058], ["Te", "2a", 0.6879, 0, 0.8102], ["Te", "2a", 0.891, 0, 0.6189]], "relaxed_in": "r²SCAN+rVV10", "starting_structure": "a calculated one from the Materials Project"}, "values": {"filled_shells": {"Ge 4s": {"electrons_per_atom": 1.8, "centre_eV": -7.49, "lower_mark_eV": -11.4, "upper_mark_eV": -1.4}, "Ge 4p": {"electrons_per_atom": 2.2, "centre_eV": null, "lower_mark_eV": null, "upper_mark_eV": -1.2}, "Sb 5s": {"electrons_per_atom": 1.9, "centre_eV": -9.1, "lower_mark_eV": -12.6, "upper_mark_eV": -2.3}, "Sb 5p": {"electrons_per_atom": 2.8, "centre_eV": null, "lower_mark_eV": null, "upper_mark_eV": -1.5}, "Te 5s": {"electrons_per_atom": 1.8, "centre_eV": -11.19, "lower_mark_eV": -12.7, "upper_mark_eV": -6.6}, "Te 5p": {"electrons_per_atom": 4.2, "centre_eV": -2.71, "lower_mark_eV": -6.5, "upper_mark_eV": -0.7}}, "states_at_the_fermi_level_per_eV_per_atom": 0.029, "mean_states_per_eV_per_atom_in_ranges_from_the_fermi_level": {"−1.5 to 0 eV": 0.59, "−0.3 to 0 eV": 0.17, "0 to 0.3 eV": 0.057, "0 to 1.5 eV": 0.33}, "shares_at_the_fermi_level_percent": {"Te 5p": 53, "Sb 5p": 19, "Ge 4s": 11, "Ge 4p": 6, "Sb 5s": 5, "Te 5s": 3, "the rest": 3}, "states_at_the_fermi_level_per_eV_per_atom_of_its_element": {"Ge 4s": 0.015, "Ge 4p": 0.008, "Sb 5s": 0.006, "Sb 5p": 0.026, "Te 5s": 0.002, "Te 5p": 0.028}}, "ground_state": {"method": "r²SCAN+rVV10", "program": "our DFT code", "energy_above_hull_meV_per_atom": 58, "magnetic_order": "none"}, "notes_on_the_results": {"notes": ["Part of Ge 4p lies far down, among the s bands, which pull its lower mark down to −10.5 eV, and can pull its centre too, which comes out at −3.75 eV, so neither is given as a value.", "Part of Sb 5p lies far down, among the s bands, which pull its lower mark down to −9.6 eV, and can pull its centre too, which comes out at −3.99 eV, so neither is given as a value.", "Within 1.5 eV of the Fermi level the density of states, per eV and atom and averaged over about 0.1 eV, is highest (0.80) at −0.80 eV. Within 1.5 eV of the Fermi level it is lowest (0.025) at +0.05 eV.", "The remaining notes are on the crystal's structure and ground state.", "Another structure of this formula, one from the Materials Project in space group P-3m1, whose strongest bonds, judged by their lengths, form layers, lies 35 meV per atom below the crystal.", "The ground state's bands, in r²SCAN+rVV10, touch or overlap only slightly, and that functional can close a real gap."]}, "run_times": {"this_property": ["Our DFT code, r²SCAN+rVV10 single point with density of states (9 atoms, 6×6×6 k-mesh, 13×13×13 k-mesh for the density of states): 2.3 min on 16 vCPUs (AMD EPYC)."]}}